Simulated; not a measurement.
{"formula": "Sr2CuGa3Sn4", "space_group": "P-4m2", "property": "plasma frequency and Fermi velocity", "method": {"name": "r²SCAN", "program": "The DFT code and BoltzTraP2 26.3.1", "known_error": "In our tests on 28 metals, its plasma frequencies missed the measured ones by 13% in the median and were mostly too high, most of all in the magnets Fe and FeSn, at 1.7 and 2.6 times the measured."}, "notes": ["BoltzTraP2 interpolated the bands from 544 irreducible k-points. The sums over the Fermi surface are at 300 K, without spin–orbit coupling. The plasma frequency is Drude's, unscreened. All electrons are taken to have one mean free path λ, which isn't calculated. Correlations that make electrons heavier are left out.", "The remaining notes are on the crystal's structure and ground state.", "r²SCAN puts grey tin, the reference for Sn, about 0.1 eV per atom too far below white tin, the metal (against the real difference in Mehl et al., arXiv:2010.07168). So a metal's formation energy can be about 0.1 eV too high for each Sn atom, as our fit to measured intermetallics also finds, with a wide scatter. That changes its energy above the hull only where elemental Sn is a competing phase."], "structure": {"cell": {"a": 4.866, "c": 10.658}, "sites": [["Sr", "2g", 0, 0.5, 0.2311], ["Cu", "1a", 0, 0, 0], ["Ga", "1b", 0.5, 0.5, 0], ["Ga", "2g", 0, 0.5, 0.6305], ["Sn", "1c", 0.5, 0.5, 0.5], ["Sn", "1d", 0, 0, 0.5], ["Sn", "2g", 0, 0.5, 0.8796]], "relaxed_in": "r²SCAN", "starting_structure": "a calculated one from the Alexandria database"}, "values": {"plasma_frequency_eV": 5.04, "rms_fermi_velocity_1e5_m_per_s": 9.63, "resistivity_times_mean_free_path_1e-16_ohm_m2": 20.5, "lowest_plasma_frequency_eV": 1.73, "highest_plasma_frequency_eV": 6.05, "resistivity_times_mean_free_path_along_best_axis_1e-16_ohm_m2": 14.7, "resistivity_times_mean_free_path_along_worst_axis_1e-16_ohm_m2": 98.8}, "ground_state": {"method": "r²SCAN", "program": "dft", "energy_above_hull_meV_per_atom": 98, "magnetic_order": "none"}, "notes_on_the_results": {"notes": ["The plasma frequency is 6.05 eV in the ab plane and 1.73 along c, with a root mean square of 5.04. On their own k-mesh, these sums have 0.26 states per eV and atom at the Fermi level.", "The resistivity times λ is 14.7 × 10⁻¹⁶ Ω m² in the ab plane and 98.8 along c, with a harmonic mean of 20.5."]}, "run_times": {"this_property": ["r²SCAN single point with band energies (10 atoms, 192 k-points, bands at 40 k-points): 77 s on 4 vCPUs (Intel Xeon).", "r²SCAN single point with band energies, 6 runs (10 atoms, 192 k-points): from 15 s (bands at 216 k-points) to 88 s (bands at 320 k-points) on 16 vCPUs, summing to 5.1 min.", "BoltzTraP2, band interpolation and Boltzmann transport, 4 runs (10 atoms): from 7 s (5 bands, 40 irreducible k-points) to 10 s (6 bands, 544 irreducible k-points) on 4 vCPUs (Intel Xeon), summing to 35 s.", "Together these used 89 vCPU-minutes."]}}